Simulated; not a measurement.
{"formula": "Ta2RuPt", "space_group": "P4/mmm", "property": "Bader charges", "method": {"name": "r²SCAN, with Bader's analysis of the density", "program": "our DFT code", "known_error": "In our tests on over 100 crystals, our DFT code's and VASP's mean charges of an element differed by 0.01 e in the median, and by about 0.3 e at most, in perchlorates, where our DFT code's match a calculation with all the electrons."}, "notes": ["A Bader charge is not an oxidation state: in a salt it's usually smaller, and in an alloy it also counts how the atoms share the space.", "Our own script averages the atoms' charges, and gives any maximum of the density on a bond between two like atoms of a non-metal or metalloid to those atoms.", "Electrons between the atoms, as in an electride, count as an atom's unless the density has a maximum there.", "The values leave out spin–orbit coupling."], "values": {"mean_charges_e": {"Ta": 1.17, "Ru": -0.78, "Pt": -1.56}, "mean_basin_volumes_Å3": {"Ta": 13.5, "Ru": 16.9, "Pt": 19.8}}, "structure": {"cell": {"a": 4.065, "c": 3.851}, "sites": [["Ta", "2e", 0, 0.5, 0.5], ["Ru", "1a", 0, 0, 0], ["Pt", "1c", 0.5, 0.5, 0]], "relaxed_in": "r²SCAN", "starting_structure": "a calculated one from the Alexandria database"}, "ground_state": {"method": "r²SCAN", "program": "our DFT code", "energy_above_hull_meV_per_atom": 49, "magnetic_order": "none"}, "run_times": {"this_property": ["Our DFT code, r²SCAN single point with Bader charges (4 atoms, 3,072 k-points): 22 s on 4 vCPUs (Intel Xeon)."]}}